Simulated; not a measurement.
{"material": "perovskite BaZrO₃ with 1 Y for Zr and 1 F for O in 8 formula units, in the lowest arrangement found, stress-free", "wanted": "its permittivity, soft modes and gap, as a capacitor's dielectric", "series": ["perovskite BaMO₃ with 1 Y for M and 1 F for O in 8 formula units, in the lowest arrangement found, stress-free: M changes", "perovskite BaZrO₃ with 1 M for Zr and 1 F for O in 8 formula units, in the lowest arrangement found, stress-free: M changes", "perovskite BaZrO₃ with 1 Y for Zr in 8 formula units, made neutral, in the lowest arrangement found, stress-free: what makes it neutral changes", "perovskite AZrO₃ with 1 Y for Zr and 1 F for O in 8 formula units, in the lowest arrangement found, stress-free: A changes"], "method": "Plane-wave PAW DFT in VASP 6.6.1 (a patched build, r10), at 0 K and without spin, in a neutral periodic cell, Ba₈Zr₇YO₂₃F. It has a cutoff of 600 eV, mostly the GW potentials, a correction for Pulay stress, and 8 k-points, moved a quarter of a step off Γ. The learned potential PET-MAD relaxed all 3 distinct arrangements of the added and missing atoms. It then searched for distortions from 40 shaken starts, and PBEsol relaxed its lowest 3 minima and went on from the lowest. Each functional relaxed the atoms and the lattice itself, and went on downhill wherever a vibration at Γ was unstable, alone or with a strain, whose stiffness was taken from the learned potential. So only distortions with this cell's period were tried. Force constants are by central differences: along all 117 directions in PBEsol, and along the soft and polar ones (23 in r²SCAN+rVV10 and 25 in the LDA) in the others, with PBEsol's between the rest. Optical permittivities and Born charges are by perturbation theory, which VASP doesn't have for meta-GGAs. So each permittivity that is labelled r²SCAN+rVV10 has that functional's structure and forces, but PBEsol's optical part and Born charges on that structure. For fields of 1 MV/cm, the atoms are relaxed at fixed strain under the field's forces on their zero-field Born charges, with the symmetry that the field leaves. Gaps are on a finer mesh through Γ. A hybrid's is for the r²SCAN+rVV10 structure, as PBEsol's gap there plus the hybrid's change from it on a coarse mesh. The dielectric-dependent hybrid is PBE0 with its share of exact exchange set to 1 over PBEsol's mean optical permittivity there.", "definitions": "Permittivities are relative and at fixed strain, for one domain with classical ions at 0 K, and have no part from moving walls, hopping defects or carriers. a, b and c are the conventional axes of the ideal perovskite structure, as this cell deforms them. Where it shears them, values along a, b and c are along the three perpendicular directions that lie nearest to them. A mean is a third of the trace. A numerical range is for every force constant being 0.1 eV/Å² stiffer or softer, and a permittivity is given as over a value where a direction that carries a dipole is too flat to resolve. The permittivity between two fields is the change in electric displacement over the change in field, each applied to the relaxed cell. An axis's soft mode is the lowest transverse vibration that gives at least a tenth of the ions' permittivity along it, or else the one that gives most. Where several give about a tenth, a slight change in the forces can change which that is. A negative frequency is an imaginary one. A polar distortion is one that allows a polarisation which the ions on their ideal sites wouldn't, and may be only a dopant's off-centring. Shifts are from the nearest ideal sites, less the anions' mean shift. Their polarisation has no part from the electrons, and includes that of the atoms that move around a dopant or vacancy, which isn't ferroelectricity. Space groups hold within 0.012 Å, and coordinations are Hoppe's effective ones. A cell's framework is the bonds of the cations on Zr's sites, up to 1.3 times each one's mean length. The cell counts as its phase while it keeps most of the ideal framework's bonds, gains few others, and keeps roughly its shape, so it may be tilted, distorted, or rebuilt around a dopant.", "known_errors": ["Against measurements, where the first method is judged by marks that were set beforehand. In these checks alone, a cell with any polar distortion counts as having a 1/ε of 0, since none of the measured crystals is ferroelectric.", "1/ε of zirconates, hafnates, scandates and like perovskites at room temperature, in r²SCAN+rVV10, PBEsol and the LDA: 22 values are off by a mean 10%, 13% and 11%, or with signs −2.5%, −8% and −2.3% (mark 20%). That passes.", "1/ε between undoped oxides or their axes, in r²SCAN+rVV10, PBEsol and the LDA: 20 changes are off by 23%, 24% and 26% of their mean size (mark 50%); the sign is right in 20, 20 and 20 of 20 (mark 80%). That passes. Scored again afterwards, with each polar cell's own permittivity: 20 changes are off by 24%, 26% and 26% of their mean size; the sign is right in 20, 19 and 20 of 20.", "1/ε with doping or alloying, in rutile, perovskites and MgO, where Al in rutile has only a sign, in r²SCAN+rVV10, PBEsol and the LDA: 7 changes are off by 132%, 122% and 136% of their mean size (mark 50%); the sign is right in 8, 5 and 7 of 10 (mark 80%). That misses. Scored again afterwards, with each polar cell's own permittivity: 7 changes are off by 62%, 72% and 63% of their mean size; the sign is right in 8, 6 and 7 of 10.", "The permittivity in a field has no check against measurements for such oxides.", "Undoped oxides' soft modes at room temperature, in r²SCAN+rVV10, PBEsol and the LDA: 11 values are off by a mean 17%, 27% and 15%, or with signs −14%, −27% and −9% (mark 15%). That misses.", "Undoped oxides' lattice constants at room temperature, in r²SCAN+rVV10, PBEsol and the LDA: 12 values are off by a mean 0.2%, 0.3% and 1.2%, or with signs −0.2%, −0.3% and −1.2% (mark 0.5%). That passes.", "Undoped oxides' optical permittivity, which for the first method is PBEsol's on its structure, in r²SCAN+rVV10, PBEsol and the LDA: 7 values are off by a mean 15%, 16% and 15%, or with signs 15%, 16% and 15% (mark 10%). That misses.", "Undoped oxides' gaps, mostly optical ones, in HSE06, the dielectric-dependent hybrid, r²SCAN+rVV10, PBEsol and the LDA: 18 values are off by a mean 8%, 6%, 29%, 42% and 40%, or with signs −2.6%, 3.0%, −29%, −42% and −40% (mark 10%); 11 changes are off by 38%, 20%, 38%, 48% and 43% of their mean size (mark 50%); the sign is right in 10, 11, 10, 9 and 10 of 11 (mark 80%). That passes.", "A ferroelectric cell's permittivity is that of one frozen domain. So a dopant or strain that makes it more polar can lower it here, and yet raise it at room temperature, by bringing the Curie point nearer. No such permittivity has a check against measurements.", "A finer k-mesh moved a soft mode's force constant by up to 0.1 eV/Å² in rutile, anatase and SrTiO₃, which is about 3% of a permittivity of 100, and 30% of one of 1,000. Equivalent axes can differ by as much. Four cases were repeated whole on finer meshes, which moved their gaps by under 1%.", "In the first 63 repeats in Quantum ESPRESSO, with other potentials, PBEsol's 1/ε differed by a median 3%. Soft crystals differed more: KTaO₃'s permittivity was about 330 here and 2,500 there, and BaO's 109 and 75.", "A doped cell is one arrangement, and not an average over them. So the arrangement, and the cell's shape, can decide the sign of a change, and of a trend with the share.", "The learned potential slightly favours polar forms. Of the first 135 cells that were searched again from another seed, two ended lower, by 1 and 4 meV per formula unit. "], "doubts": ["Some of these results are doubtful; see the notes after them."], "static_permittivity_along_a_b_c": {"r²SCAN+rVV10": [41.6, 47.3, 41.6], "PBEsol": [46.9, 54.3, 46.9], "LDA": [41.5, 46.9, 41.5]}, "mean_static_permittivity": {"r²SCAN+rVV10": 43.5, "PBEsol": 49.4, "LDA": 43.3}, "principal_static_permittivities": {"r²SCAN+rVV10": [38.8, 44.4, 47.3], "PBEsol": [41.6, 52.3, 54.3], "LDA": [36.8, 46.2, 46.9]}, "optical_permittivity_along_a_b_c": {"PBEsol on the r²SCAN+rVV10 structure": [4.79, 4.7, 4.79], "PBEsol": [4.8, 4.7, 4.8], "LDA": [4.8, 4.69, 4.8]}, "along b (the most polarisable axis in PBEsol)": {"static_permittivity's_numerical_range": {"r²SCAN+rVV10": [45.5, 49.3], "PBEsol": [51.8, 57.1], "LDA": [45.1, 49.0]}, "permittivity_between_fields_of_±1_MV_per_cm": {"r²SCAN+rVV10": 46.8, "PBEsol": 53.8, "LDA": 47.3}, "polarisation_gained_in_each_field_uC_per_cm2": {"r²SCAN+rVV10": [4.08, 4.03], "PBEsol": [4.71, 4.65], "LDA": [4.14, 4.05]}, "energy_stored_in_each_field_J_per_cm3": {"r²SCAN+rVV10": [2.03, 1.99], "PBEsol": [2.34, 2.3], "LDA": [2.07, 2.02]}}, "soft_mode_along_a_b_c_per_cm": {"r²SCAN+rVV10": [196, 109, 196], "PBEsol": [102, 103, 102], "LDA": [104, 110, 104]}, "its_share_of_the_ions'_permittivity": {"r²SCAN+rVV10": [0.13, 0.38, 0.13], "PBEsol": [0.16, 0.39, 0.16], "LDA": [0.11, 0.38, 0.11]}, "the_cell's_lowest_and_highest_optical_vibration_per_cm": {"PBEsol": [40, 773]}, "gap_eV": {"r²SCAN+rVV10": 3.71, "PBEsol": 3.19, "LDA": 3.19, "HSE06": 4.73, "dielectric-dependent hybrid": 5.11}, "dielectric-dependent_hybrid's_share_of_exact_exchange": 0.21, "space_group": {"r²SCAN+rVV10": "Cm, with a polar distortion", "PBEsol": "Cm, with a polar distortion", "LDA": "Cm, with a polar distortion"}, "a_b_c_A": {"r²SCAN+rVV10": [4.214, 4.212, 4.214], "PBEsol": [4.199, 4.194, 4.199], "LDA": [4.167, 4.158, 4.167]}, "angles_deg": {"r²SCAN+rVV10": [90.0, 89.9, 90.0], "PBEsol": [90.1, 89.8, 90.1], "LDA": [90.1, 89.8, 90.1]}, "volume_per_formula_unit_A3": {"r²SCAN+rVV10": 74.81, "PBEsol": 73.96, "LDA": 72.22}, "mean_polar_shift_of_Zr_along_a_b_c_A": {"r²SCAN+rVV10": [-0.001, 0.013, -0.001], "PBEsol": [-0.001, 0.014, -0.001], "LDA": [0.0, 0.013, 0.0]}, "polarisation_of_the_ions'_shifts_by_formal_charges_uC_per_cm2": {"r²SCAN+rVV10": 1.0, "PBEsol": 1.3, "LDA": 1.3}, "mean_angle_at_the_anions_that_join_octahedra_deg": {"r²SCAN+rVV10": 170.3, "PBEsol": 168.0, "LDA": 167.3}, "what_explains_them_in_r²SCAN+rVV10": {"by_element": {"Ba": {"mean_bond_A": 2.939, "shortest_bond_A": 2.711, "coordination": 11.1, "largest_shift_A": 0.09, "mean_PBEsol_born_charge_along_a_b_c_e": [2.72, 2.75, 2.72]}, "Zr": {"mean_bond_A": 2.102, "shortest_bond_A": 1.951, "coordination": 5.9, "largest_shift_A": 0.11, "mean_PBEsol_born_charge_along_a_b_c_e": [5.97, 5.81, 5.97]}, "Y": {"mean_bond_A": 2.195, "shortest_bond_A": 2.15, "coordination": 6.0, "largest_shift_A": 0.07, "mean_PBEsol_born_charge_along_a_b_c_e": [4.71, 3.8, 4.71]}, "O": {"largest_shift_A": 0.37, "mean_PBEsol_born_charge_along_a_b_c_e": [-2.91, -2.78, -2.91]}, "F": {"largest_shift_A": 0.35, "mean_PBEsol_born_charge_along_a_b_c_e": [-1.31, -2.42, -1.31]}}, "framework's_bonds": {"ideal": 48, "lost": 0, "new": 0}, "valence_edge": {"over_the_mean_potential_at_the_oxygen_cores_eV": 121.72, "elements'_shares": {"O": 0.99}}, "conduction_edge": {"over_the_mean_potential_at_the_oxygen_cores_eV": 125.43, "elements'_shares": {"Zr": 0.89, "Ba": 0.06}}}, "changes": {"from": "perovskite BaZrO₃, stress-free", "1000 over the mean static permittivity": {"r²SCAN+rVV10": 2.4, "PBEsol": 2.2, "LDA": 2.6, "methods_agree_on_the_sign": "yes"}, "the permittivity between fields of ±1 MV/cm along the most polarisable axis": {"r²SCAN+rVV10": -1.6, "PBEsol": -2.4, "LDA": -2.5, "methods_agree_on_the_sign": "yes"}, "the gap, in eV": {"r²SCAN+rVV10": -0.03, "PBEsol": -0.06, "LDA": -0.09, "HSE06": -0.02, "dielectric-dependent hybrid": 0.04, "methods_agree_on_the_sign": "no"}}, "r²SCAN+rVV10_structure": {"cell_A": [[8.429, -0.003, 0.011], [-0.003, 8.424, -0.003], [0.01, -0.003, 8.429]], "fractional_positions": {"Ba": "0.9969 0.9985 0.0028; 0.9966 0.9980 0.4966; 0.9983 0.5017 0.0043; 0.9925 0.5002 0.4925; 0.5073 0.9985 0.0073; 0.5028 0.9985 0.4969; 0.5033 0.5028 0.0033; 0.5043 0.5017 0.4983", "Zr": "0.2503 0.2485 0.2502; 0.2478 0.2624 0.7478; 0.2503 0.7503 0.2508; 0.7500 0.2502 0.2500; 0.7502 0.2485 0.7503; 0.7503 0.7497 0.2503; 0.7508 0.7503 0.7503", "Y": "0.2484 0.7424 0.7484", "O": "0.2491 0.2696 0.9982; 0.9997 0.2598 0.2504; 0.2421 0.0019 0.2237; 0.2509 0.2186 0.5016; 0.0016 0.2186 0.7509; 0.2500 0.7266 0.0085; 0.9988 0.7400 0.2509; 0.2587 0.4980 0.2754; 0.2514 0.7867 0.4919; 0.9919 0.7867 0.7514; 0.2195 0.4905 0.7195; 0.7498 0.2412 0.0004; 0.5004 0.2412 0.2498; 0.7570 0.0003 0.2570; 0.7504 0.2598 0.4997; 0.4982 0.2696 0.7491; 0.7237 0.0019 0.7421; 0.7502 0.7580 0.0018; 0.5018 0.7580 0.2502; 0.7414 0.4994 0.2414; 0.7509 0.7400 0.4988; 0.5085 0.7266 0.7500; 0.7754 0.4980 0.7587", "F": "0.2789 0.0068 0.7789"}}, "notes_on_the_results": {"doubts": ["In r²SCAN+rVV10, PBEsol and the LDA the cell is polar, so its permittivity may be a frozen ferroelectric's, and far from that at room temperature."]}, "run_times": ["a search with the learned potential PET-MAD (40 atoms): 232 s on 16 vCPUs (AMD EPYC).", "PBEsol relaxation in VASP, 5 runs (40 atoms): 449 to 1,246 s each on 32 vCPUs (AMD EPYC).", "PBEsol forces on displaced atoms in VASP, 8 runs (40 atoms): 1,693 to 2,660 s each on 32 vCPUs (AMD EPYC, Intel Xeon).", "r²SCAN+rVV10 relaxation in VASP, 2 runs (40 atoms): 1,003 to 2,267 s each on 32 vCPUs (AMD EPYC, Intel Xeon).", "PBEsol permittivity and Born charges by perturbation theory in VASP, 2 runs (40 atoms): 1,957 to 2,551 s each on 32 vCPUs (AMD EPYC, Intel Xeon).", "r²SCAN+rVV10 forces on displaced atoms in VASP, 7 runs (40 atoms): 872 to 2,102 s each on 32 vCPUs (AMD EPYC, Intel Xeon).", "r²SCAN+rVV10 relaxation under constant forces in VASP, 2 runs (40 atoms): 1,529 to 1,734 s each on 32 vCPUs (AMD EPYC).", "r²SCAN+rVV10 levels on a fine mesh in VASP (40 atoms): 1,047 s on 32 vCPUs (AMD EPYC).", "PBEsol relaxation under constant forces in VASP, 2 runs (40 atoms): 302 to 467 s each on 32 vCPUs (AMD EPYC, Intel Xeon).", "PBEsol levels on a fine mesh in VASP, 2 runs (40 atoms): 733 to 847 s each on 32 vCPUs (AMD EPYC).", "LDA relaxation in VASP (40 atoms): 383 s on 32 vCPUs (Intel Xeon).", "LDA forces on displaced atoms in VASP, 4 runs (40 atoms): 266 to 1,386 s each on 32 vCPUs (AMD EPYC).", "LDA permittivity and Born charges by perturbation theory in VASP (40 atoms): 1,465 s on 32 vCPUs (AMD EPYC).", "LDA relaxation under constant forces in VASP, 2 runs (40 atoms): 308 to 365 s each on 32 vCPUs (AMD EPYC, Intel Xeon).", "LDA levels on a fine mesh in VASP (40 atoms): 696 s on 32 vCPUs (AMD EPYC).", "HSE06 single point in VASP (40 atoms): 1,213 s on 32 vCPUs (AMD EPYC).", "dielectric-dependent hybrid single point in VASP (40 atoms): 1,241 s on 32 vCPUs (AMD EPYC)."]}